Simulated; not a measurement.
{"formula": "YbAs", "space_group": "Fm-3m", "property": "the band gap in the modified Becke–Johnson potential, a semilocal stand-in for a hybrid", "method": {"name": "the mBJ potential, starting from the crystal as relaxed in r²SCAN", "program": "VASP 6.6.1", "in_general": "Tran and Blaha's potential (2009) is made for gaps. It is self-consistent on the ground state's structure and magnetic order, without spin–orbit coupling. In our tests against measured gaps, it erred by 0.2 eV without bias for 29 common s–p semiconductors, where r²SCAN was 0.55 too low. mBJ averaged 0.7 too low for wide-gap insulators, 0.4 for empty d shells and 1.3 for copper(I). Open d shells can be far off. VASP gives the potential and its levels, and our own scripts find the band edges."}, "structure": {"cell": {"a": 5.777}, "sites": [["Yb", "4a", 0, 0, 0], ["As", "4b", 0.5, 0.5, 0.5]], "relaxed_in": "r²SCAN", "starting_structure": "a measured one from the Crystallography Open Database"}, "values": {"band_gap_in_mBJ_in_eV": null, "excess_of_the_least_direct_gap_over_the_band_gap_in_mBJ_in_eV": null}, "notes_on_the_results": {"notes": ["Band gap in mBJ, by VASP, on the structure and in the magnetic order that r²SCAN gave: not settled, since the electrons did not reach self-consistency."]}, "run_times": {"this_calculation": ["VASP, mBJ ground state and band-edge search, including its r²SCAN start, with its SCF unconverged (4 atoms, 216 k-points, spin-polarised): 14 min on 16 vCPUs (AMD EPYC)."]}}